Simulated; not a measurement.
{"formula": "SrBr2·H2O", "space_group": "Pnma", "property": "electronic permittivity and Born charges", "method": {"name": "HSE06 perturbation theory, with the ions held, on the structure from r²SCAN", "program": "dft", "known_error": "In our tests of HSE06 on 19 crystals without moments, the electronic permittivity was typically 2% from the measured one, and at worst 35% too low, but no tested crystal was molecular or hydrogen-bonded."}, "notes": ["The indices and the reflectance, at normal incidence, hold well below the gap and above the vibrations, and the polarisability is by Clausius and Mossotti's relation. A single permittivity is a mean over directions, and the single index and the reflectance follow from the mean electronic permittivity. The principal indices are listed lowest first, and the birefringence is their spread.", "Tensors have x along a and y in the plane of a and b, and a Born tensor is that of the atom at its site's listed position, with a row for each direction of the field. An element's sites are numbered in the structure's order.", "The structure's stability wasn't tested in HSE06.", "The remaining notes are on the crystal's structure and ground state.", "The gap in r²SCAN is typically 20 to 30% too narrow, by our tests."], "caution": "Some of these results are doubtful; see the notes after them.", "structure": {"cell": {"a": 11.464, "b": 4.31, "c": 9.227}, "sites": [["Sr", "4c", 0.19, 0.25, 0.1141], ["O", "4c", 0.1745, 0.25, 0.6127], ["H", "4c", 0.1188, 0.25, 0.6922], ["H", "4c", 0.126, 0.25, 0.5264], ["Br", "4c", 0.3847, 0.25, 0.848], ["Br", "4c", 0.3985, 0.25, 0.3848]], "relaxed_in": "r²SCAN", "starting_structure": "a calculated one from the Materials Project"}, "values": {"electronic_permittivity": 3.06, "refractive_index": 1.75, "principal_refractive_indices": [1.743, 1.747, 1.759], "birefringence": 0.016, "reflectance_below_the_gap": 0.074, "electronic_polarisability_Å3_per_formula_unit": 11.1, "electronic_permittivity_tensor": [[3.04, 0, 0], [0, 3.09, 0], [0, 0, 3.05]], "born_charges_e": [{"site": "Sr", "mean": 2.52, "tensor": [[2.42, 0, 0.09], [0, 2.59, 0], [0.01, 0, 2.54]]}, {"site": "O", "mean": -1.2, "tensor": [[-1.07, 0, 0.11], [0, -1.25, 0], [0.03, 0, -1.27]]}, {"site": "H1", "mean": 0.58, "tensor": [[0.59, 0, -0.06], [0, 0.56, 0], [-0.02, 0, 0.58]]}, {"site": "H2", "mean": 0.55, "tensor": [[0.38, 0, -0.05], [0, 0.64, 0], [-0.04, 0, 0.63]]}, {"site": "Br1", "mean": -1.21, "tensor": [[-1.05, 0, 0.1], [0, -1.3, 0], [0.08, 0, -1.28]]}, {"site": "Br2", "mean": -1.23, "tensor": [[-1.27, 0, -0.01], [0, -1.24, 0], [-0.03, 0, -1.19]]}]}, "ground_state": {"method": "r²SCAN", "program": "dft", "energy_above_hull_meV_per_atom": 0, "magnetic_order": "none"}, "notes_on_the_results": {"notes": ["Those differ slightly, which adds to the error of any difference between the runs, and can by itself fail a check.", "The field's k-mesh was a little too coarse. So HSE06's response is corrected by two thirds of the change that r²SCAN shows from that mesh to a converged one, since HSE06's electronic permittivity changed by about that share in our tests. Uncorrected, the mean electronic permittivity is 3.03."]}, "run_times": {"this_property": ["HSE06 single point (24 atoms, 6 k-points): 11 s on 16 vCPUs (AMD EPYC).", "HSE06 DFPT permittivity and Born charges with their ground state (24 atoms, 6 k-points): 6.8 min on 16 vCPUs (AMD EPYC).", "r²SCAN DFPT permittivity and Born charges with their ground state (24 atoms, 6 k-points): 36 s on 16 vCPUs (AMD EPYC).", "r²SCAN DFPT permittivity and Born charges with their ground state (24 atoms, 24 k-points, further k-points of its own for the field's response): 17 s on 16 vCPUs (AMD EPYC).", "Together these used 2.1 vCPU-hours."]}}